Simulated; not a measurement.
{"formula": "Sc2In4O9", "space_group": "P-3c1", "property": "point defect", "of": {"defect": "interstitial H"}, "method": {"name": "r²SCAN supercell at one k-point, searched from several starting structures in PBEsol, corrected for its size, and set against HSE06's band edges", "program": "VASP 6.6.1, with our DFT code for the band edges and the permittivity, and pydefect 0.10.1 for the correction", "known_error": "Hydrogen's levels were 0.07 eV from measured ones on average in eight semiconductors, though in wide gaps it came out deep where a shallow state is also seen; formation energies were 0.5 eV off for Schottky and Frenkel pairs, nearly all in halides, and a like calculation of neutral oxygen vacancies was 0.8 eV off."}, "notes": ["Charges from +1 to −1 were calculated, in a supercell of 120 atoms whose images lie 10.9 Å apart. There, at one mean-value k-point, away from Γ, VASP relaxed twelve defect structures with PBEsol, and then, with r²SCAN, the best at each charge that the defect held. A relaxation stops, often at its first step in the second functional, once it is predicted to gain under 4 meV more in the first or 8 meV in the second, and that gain is counted. One that runs out of steps may have up to 50 meV left. The size correction (after Kumagai and Oba) uses a static permittivity of 13.3 to 15.8 by axis.", "The remaining notes are on the crystal's structure and ground state.", "The gap in r²SCAN is typically 20 to 30% too narrow, by our tests."], "caution": "Some of these results are doubtful; see the notes after them.", "values": {"host_band_gap_eV": 4.01, "stable_charges": [1, -1], "further_charges_may_be_stable": true, "transition_levels": [{"charges": "+1/-1", "above_valence_band_eV": 3.95, "below_conduction_band_eV": 0.06}], "formation_energy_with_fermi_level_at_valence_band_top_eV": {"+1": -1.81, "-1": 6.09}, "formation_energy_with_fermi_level_in_mid_gap_eV": 0.19, "growth_for_these_energies": {"favours_the_defect": "most", "chemical_potentials_from_elements_at_0_K_eV": {"H": -0.71}, "in_equilibrium_with": ["H₂ gas at 1000 K and 1 bar"]}}, "structure": {"cell": {"a": 5.441, "c": 14.524}, "sites": [["Sc", "4c", 0, 0, 0.1448], ["In", "4d", "1/3", "2/3", 0.0233], ["In", "4d", "1/3", "2/3", 0.3096], ["O", "6f", 0.2903, 0, 0.25], ["O", "12g", 0.0359, 0.3604, 0.9161]], "relaxed_in": "r²SCAN", "starting_structure": "a calculated one from the Alexandria database"}, "ground_state": {"method": "r²SCAN", "program": "our DFT code", "energy_above_hull_meV_per_atom": 41, "magnetic_order": "none"}, "notes_on_the_results": {"notes": ["Aligned by the mean electrostatic potential, HSE06's valence-band top lies 0.71 eV below r²SCAN's, and its conduction-band bottom 0.23 eV above r²SCAN's, whose gap is 3.07 eV with the supercell's settings. Unless it is said below, a deep level stays put while those edges move, so its depth changes by that edge's shift.", "The level (+1/−1) takes more than one electron at once, but there the charge 0 lies 0.04 eV higher by a hydrogen-like estimate, so near that a negative U isn't shown.", "At a charge of +1, it has 1 O at 1.00 Å. At a charge of −1, it has 2 In at 1.87 to 1.91 Å.", "H₂ is taken as no richer than at 1000 K and 1 bar, and all else is at 0 K. Steam and hydrogen's other gaseous compounds are counted only as solids at 0 K, so in a crystal that hydrogen reduces easily the true formation energy is higher. With the Fermi level less than 1.81 eV above the valence-band top its energy is below zero, so it would form until it had pushed the Fermi level back.", "The level (+1/−1) lies so near the conduction-band bottom that the charge −1 may not be stable. Only its likeliest places were calculated, so a lower one may have been missed. Only the nearest neighbours are listed, so longer bonds may be left out. HSE06 often makes so wide a gap too narrow, by a few tenths of an eV or, in the widest, by over 2 eV, so levels may lie further from one edge or both than is given, and one just inside the true gap may be missed. The edges' error also passes into the formation energies of charged states, and of those with a shallow or localised carrier."]}, "run_times": {"this_property": ["Our DFT code, r²SCAN single point (30 atoms, 36 k-points): 14 s on 4 vCPUs (Intel Xeon).", "Our DFT code, HSE06 single point with band energies (30 atoms, 36 k-points, bands at 2 k-points): 3.5 min on 16 vCPUs (Intel Xeon).", "Our DFT code, r²SCAN single point with band energies (30 atoms, 54 k-points, bands at 4 k-points): 11 s on 4 vCPUs (Intel Xeon 6975P-C).", "Our DFT code, r²SCAN DFPT Γ-point phonons, permittivity and Born charges with their ground state (30 atoms, 36 k-points, further k-points of its own for the field's response): 2.0 min on 16 vCPUs (Intel Xeon).", "pydefect, finite-size charge corrections, 18 runs: 2 to 5 s each on 4 vCPUs, summing to 48 s.", "Its runs, timed or not, include those on the perfect crystal, and any on an element, but not those behind its hull of competing phases."]}}